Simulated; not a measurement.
{"formula": "C12H15ClO3", "space_group": "P2_1", "property": "band gap", "method": {"name": "HSE06, without phonons or spin–orbit coupling, but for the values that name the coupling", "program": "dft", "known_error": "In our tests on crystals of molecules or rare-gas atoms, HSE06's gap was 2 to 4.6 eV narrower than our G₀W₀'s and 3.8 narrower than one measured band gap, though 0.3 above one edge of absorption."}, "values": {"band_gap_eV": 5.37, "gap_type": "direct", "valence_top_at": "Γ", "conduction_bottom_at": "Γ", "least_direct_gap_eV": 5.37, "band_gap_with_spin_orbit_eV": 5.37}, "structure": {"cell": {"a": 6.279, "b": 9.375, "c": 8.829, "beta": 90.4}, "sites": [["C", "2a", 0.0008, 0, 0.3774], ["C", "2a", 0.0572, 0.1475, 0.314], ["C", "2a", 0.1022, 0.145, 0.1437], ["C", "2a", 0.1704, 0.0611, 0.8275], ["C", "2a", 0.1849, 0.899, 0.3867], ["C", "2a", 0.2516, 0.2059, 0.3982], ["C", "2a", 0.2885, 0.9082, 0.0569], ["C", "2a", 0.304, 0.0635, 0.107], ["C", "2a", 0.3361, 0.0216, 0.9444], ["C", "2a", 0.3977, 0.9585, 0.4314], ["C", "2a", 0.4435, 0.1092, 0.3705], ["C", "2a", 0.4951, 0.1079, 0.2011], ["H", "2a", 0.0339, 0.6002, 0.9185], ["H", "2a", 0.042, 0.221, 0.7277], ["H", "2a", 0.0514, 0.5133, 0.5046], ["H", "2a", 0.0782, 0.7184, 0.668], ["H", "2a", 0.1296, 0.4492, 0.6847], ["H", "2a", 0.1207, 0.2556, 0.1065], ["H", "2a", 0.133, 0.8584, 0.0485], ["H", "2a", 0.2195, 0.2123, 0.5195], ["H", "2a", 0.2851, 0.3138, 0.3581], ["H", "2a", 0.4173, 0.8377, 0.0901], ["H", "2a", 0.3715, 0.5366, 0.822], ["H", "2a", 0.3969, 0.9632, 0.5559], ["H", "2a", 0.4181, 0.6505, 0.5675], ["H", "2a", 0.4556, 0.7156, 0.8324], ["H", "2a", 0.4801, 0.3813, 0.6003], ["O", "2a", 0.0564, 0.9742, 0.7651], ["O", "2a", 0.1622, 0.7699, 0.3662], ["O", "2a", 0.1636, 0.2, 0.8007], ["Cl", "2a", 0.407, 0.5296, 0.1382]], "relaxed_in": "r²SCAN+rVV10", "starting_structure": "a measured one from the Crystallography Open Database"}, "ground_state": {"method": "r²SCAN+rVV10", "program": "dft", "energy_above_hull_meV_per_atom": 169, "band_gap_eV": 4.18, "magnetic_order": "none"}, "notes_on_the_results": {"notes": ["Spin–orbit coupling doesn't change the gap in r²SCAN on this structure, and so is taken not to change HSE06's.", "The remaining notes are on the crystal's structure and ground state.", "Its volume ends 7% smaller than in the measured structure from which it began. The calculation leaves out thermal and zero-point expansion."]}, "run_times": {"this_property": ["HSE06 single point with band energies (62 atoms, 12 k-points, bands at 6 k-points): 49 s on 16 vCPUs (Intel Xeon).", "r²SCAN single point, 2 runs (62 atoms): 18 s (24 k-points) and 39 s (72 k-points) on 16 vCPUs (Intel Xeon).", "r²SCAN single point with band energies, 2 runs (62 atoms, 24 k-points): 13 s (bands at 56 k-points) and 18 s (bands at 12 k-points) on 16 vCPUs.", "r²SCAN+SOC single point with band energies (62 atoms, 24 k-points, with a search for the band edges over many further k-points): 69 s on 16 vCPUs (AMD EPYC).", "Together these used 55 vCPU-minutes.", "Of these, the runs added for a study of the band edges with spin–orbit coupling (methods run: r²SCAN, r²SCAN+SOC) used 42 vCPU-minutes.", "A calculation may also rest on runs that weren't added for it."]}}